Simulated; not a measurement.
{"formula": "Sc2O2(SeO3)", "space_group": "P2_1/c", "property": "electric field gradients and quadrupole couplings", "method": {"name": "r²SCAN", "program": "dft", "known_error": "In our tests on 74 crystals, 83 quadrupole couplings of various elements lay typically 10% from the measured ones, and within 25% four times in five, though small ones can be far off."}, "notes": ["The gradients are for atoms at rest. Vzz is the tensor's principal value of largest size. A coupling is the size of eQVzz/h, for the isotope's tabulated quadrupole moment Q (Stone, IAEA, INDC(NDS)-0833, 2021). A site's number counts its element's sites in the structure's order.", "The remaining notes are on the crystal's structure and ground state.", "The gap in r²SCAN is typically 20 to 30% too narrow, by our tests."], "caution": "Some of these results are doubtful; see the notes after them.", "values": {"sites": {"Sc1": {"Vzz_1e21_V_per_m2": 5.2, "asymmetry": 0.35, "Vzz_axis": "towards a neighbouring O", "isotope": "45Sc", "quadrupole_coupling_size_MHz": 27.7, "highest_NQR_line_MHz": 5.86}, "Sc2": {"Vzz_1e21_V_per_m2": 0.94, "asymmetry": 0.4, "Vzz_axis": "at 69° to its shortest bond (to O)", "isotope": "45Sc", "quadrupole_coupling_size_MHz": 4.98, "highest_NQR_line_MHz": 1.05}, "Se": {"Vzz_1e21_V_per_m2": -36.3, "asymmetry": 0.12}, "O1": {"Vzz_1e21_V_per_m2": -0.77, "asymmetry": 0.87, "isotope": "17O", "quadrupole_coupling_size_MHz": 0.477, "highest_NQR_line_MHz": 0.129}, "O2": {"Vzz_1e21_V_per_m2": 0.28, "asymmetry": 0.68, "isotope": "17O", "quadrupole_coupling_size_MHz": 0.171, "highest_NQR_line_MHz": 0.048}, "O3": {"Vzz_1e21_V_per_m2": 13.4, "asymmetry": 0.16, "isotope": "17O", "quadrupole_coupling_size_MHz": 8.28, "highest_NQR_line_MHz": 2.47}, "O4": {"Vzz_1e21_V_per_m2": 13.4, "asymmetry": 0.1, "isotope": "17O", "quadrupole_coupling_size_MHz": 8.3, "highest_NQR_line_MHz": 2.49}, "O5": {"Vzz_1e21_V_per_m2": 13.9, "asymmetry": 0.1, "isotope": "17O", "quadrupole_coupling_size_MHz": 8.63, "highest_NQR_line_MHz": 2.58}}}, "structure": {"cell": {"a": 7.9, "b": 5.277, "c": 11.22, "beta": 113.14}, "sites": [["Sc", "4e", 0.0191, 0.0453, 0.1503], ["Sc", "4e", 0.1984, 0.0199, 0.4989], ["Se", "4e", 0.4047, 0.109, 0.8346], ["O", "4e", 0.0365, 0.7498, 0.5323], ["O", "4e", 0.1118, 0.6386, 0.8209], ["O", "4e", 0.2584, 0.1394, 0.9145], ["O", "4e", 0.2672, 0.2341, 0.6867], ["O", "4e", 0.4531, 0.6473, 0.1008]], "relaxed_in": "r²SCAN", "starting_structure": "a calculated one from the Materials Cloud three-dimensional crystals database, as copied in the data set Massive Atomic Diversity"}, "ground_state": {"method": "r²SCAN", "program": "dft", "energy_above_hull_meV_per_atom": 0, "magnetic_order": "none"}, "notes_on_the_results": {"notes": ["Where the asymmetry is near 1, Vzz's sign and axis say little."]}, "run_times": {"this_property": ["r²SCAN single point with electric field gradients (32 atoms, 96 k-points): 13 s on 16 vCPUs (AMD EPYC)."]}}